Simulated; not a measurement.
{"formula": "VO2", "space_group": "C2/m", "property": "core-level shift in X-ray photoemission", "of": {"line": "O 1s", "reference": "IrO₂, in space group 136"}, "method": {"name": "r²SCAN without a U or spin–orbit coupling, with a core electron lifted to the Fermi level on one atom in a supercell of 72 atoms, and the valence electrons relaxed (ΔSCF). Our own script subtracts the reference crystal's result", "program": "VASP 6.6.1", "known_error": "Our only tests on magnets were ten lines of Fe, Co, Ni, NiO, Co₃Sn₂S₂, CuBi₂O₄ and VN (to which r²SCAN gives moments), of which divalent Cu's lay 1.5 eV below the measured one, and the others from 0.7 below to 0.4 above, while in ionic oxides without moments most lines were about 1 eV too high."}, "notes": ["The spins were started in the crystal's ferromagnetic order, but without its U. The reference, IrO₂, is calculated with no moments allowed, so any shift includes what the moments themselves do.", "The sites of O are numbered as the structure lists them, and a value without a site is the mean over its atoms.", "A positive shift is a higher binding energy than the reference's. The initial-state part is from the level's depth in the ground state, and the screening part is positive where the hole is screened less well than in the reference. Satellites, vibrations and surfaces are left out.", "The level's depth is from the crystal's own cell, and the screening part from two runs of the supercell with the same settings, with the hole and without. There the hole's atom is a species of its own, and the others may have softer PAW files.", "The reference was calculated at its measured structure.", "The remaining notes are on the crystal's structure and ground state.", "A real form can lie above another if it is made at high pressure or temperature. DFT can also misrank two forms, as r²SCAN puts rutile above anatase, and hcp Co above bcc.", "r²SCAN+U can choose the wrong magnetic order, or give one to a crystal that really has none.", "A U can give moments to a compound with one d electron that really has none, as it does the metal SrVO₃, and VO₂, whose ions really pair."], "caution": "Some of these results are doubtful; see the notes after them.", "values": {"binding_energy_from_the_fermi_level_eV": 528.87, "binding_energy_shift_eV": -1.13, "initial_state_part_eV": -1.42, "screening_part_eV": 0.29, "binding_energy_from_the_fermi_level_by_site_eV": {"O1": 528.8, "O2": 528.91, "O3": 528.88}, "binding_energy_shift_by_site_eV": {"O1": -1.2, "O2": -1.09, "O3": -1.12}, "initial_state_part_by_site_eV": {"O1": -1.48, "O2": -1.33, "O3": -1.44}, "screening_part_by_site_eV": {"O1": 0.28, "O2": 0.23, "O3": 0.32}, "counted_from": "the Fermi level", "reference_counted_from": "the Fermi level"}, "structure": {"cell": {"a": 8.878, "b": 5.993, "c": 4.458, "beta": 90.48}, "sites": [["V", "4g", 0, 0.2396, 0], ["V", "4i", 0.2582, 0, 0.4866], ["O", "4i", 0.0972, 0, 0.7979], ["O", "4i", 0.3956, 0, 0.1997], ["O", "8j", 0.149, 0.2561, 0.2984]], "relaxed_in": "r²SCAN+U (U = 1 eV on V)", "starting_structure": "a calculated one from the Materials Project"}, "ground_state": {"method": "r²SCAN+U", "program": "our DFT code", "energy_above_hull_meV_per_atom": 9, "magnetic_order": "ferromagnetic", "kind_of_order_is_decided_in_this_method": false}, "notes_on_the_results": {"notes": ["A magnetic oxide or halide that has no gap here may be a false metal, whose orbitals can rearrange throughout the supercell once the hole lowers the symmetry, and so make the hole too cheap. A cell of 24 atoms gives the same cost within 0.1 eV, which shows no sign of such a rearrangement. It doesn't tell whether the real crystal has a gap.", "Its ground state has a gap, but any that it has in VASP's r²SCAN is too narrow to be told from none on this mesh, so it is treated as a metal.", "The remaining notes are on the crystal's structure and ground state.", "The crystal lies 9 meV per atom above another structure of this formula, one from our own calculations in space group P2_1/c.", "The magnetic order is undecided, since the lowest states are too close to rank with confidence.", "The gap depends on the order: in r²SCAN+U and on the same k-points, another state, with opposed spins and no net moment, has a gap that is 0.49 eV wider."]}, "run_times": {"this_property": ["VASP, r²SCAN ground state with its core levels, 2 runs: 61 s (6 atoms, 1,408 k-points) and 35 min (12 atoms, 400 k-points, spin-polarised) on 16 vCPUs (AMD EPYC).", "VASP, r²SCAN ΔSCF core-level binding energy from a ground state and a core-hole run, 7 runs: from 6.8 min (24 atoms, 96 k-points, spin-polarised) to 86 min (72 atoms, 36 k-points, spin-polarised) on 16 vCPUs, summing to 4.1 h.", "Together these used 76 vCPU-hours.", "Its runs, timed or not, include those on its reference."]}}